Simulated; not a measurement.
{"material": "HfSe₂ on PtTeSe", "family": "stacked monolayers of transition-metal dichalcogenides", "design": {"first": "PtTeSe", "second": "HfSe2"}, "what": "The band offsets of one monolayer on another. The barrier for an electron is the second sheet's conduction edge less the first's, and for a hole the first's valence edge less the second's. Where a sheet's two faces are of different elements, the one named last faces the other sheet. A polar sheet's free structure may be given either way up. No sheet's stability was tested. Structures are Cartesian, in Å.", "method": "Each free sheet is relaxed in r²SCAN+rVV10 within its structure type, after a rough relaxation in PBEsol. Its band edges against the vacuum are HSE06's, with r²SCAN's shift by spin–orbit coupling. A slightly strained common cell, relaxed in r²SCAN+rVV10, adds the dipole that joining makes. It stands for a twisted or incommensurate stack, on which the spacing and binding depend. The sheets' mixing of states and screening of each other are left out, as are excitons, and an alloy is one ordered cell. All is in VASP, without spin polarisation.", "check_against_measurements": {"summary": "Five measured barriers for electrons, all between dichalcogenides of Mo, W or Pt, were missed by 0.07 eV on average, and the difference between two that share a sheet by 0.13 eV, against 0.29 for predicting no change. Three are differences of excitons' energies that neglect their binding, so are probably too small (Baranowski 2017, Catanzaro 2023, Zhao 2024), one is converted from a valence offset (Li 2021, with Goryca 2019's gaps), and the only one from tunnelling spectra was missed by 0.26 eV (Zhang 2025). No polar sheet, no sheet of Zr, Hf or Pd, and no gap or binding energy was checked.", "properties": {"barrier for electrons": {"bar": "missed, with only five measured junctions and four independent changes, where it asks for six of each (their error in a change was 0.13 eV, against 0.29 for predicting none)", "least_change_taken_as_resolved": "0.3 eV"}}, "failed": {"barrier for holes": "an error in a change of 1.12 eV, against a bar of 0.35 and 1.07 for predicting no change, mostly through three doubtful measurements among nine"}}, "caution": "Some of these results are doubtful; see the notes after them.", "first": {"name": "PtTeSe", "formula": "PtTeSe", "structure_type": "octahedra, like CdI₂", "edges_against_the_facing_vacuum_eV": {"r2SCAN": {"valence": -5.848, "conduction": -4.722}, "HSE06": {"valence": -5.997, "conduction": -4.565}, "HSE06_with_spin_orbit_shift": {"valence": -5.727, "conduction": -4.596}}, "edges_in_this_cell's_zone": ["Γ", "0.82 Å⁻¹ from Γ"], "gap_eV": 1.131, "least_direct_gap_eV": 1.656, "vacuum_rise_from_far_to_facing_side_eV": 0.883, "before_relaxing": {"symbols": ["Se", "Pt", "Te"], "cell": [[3.6608, 0.0, 0.0], [-1.8304, 3.170346, 0.0], [0.0, 0.0, 17.188142]], "positions": [[-0.0, 2.113564, 7.0], [0.0, 0.0, 8.444454], [1.8304, 1.056782, 10.188142]]}, "relaxed": {"symbols": ["Se", "Pt", "Te"], "cell": [[3.832608, 0.0, 0.0], [-1.916304, 3.319136, 0.0], [0.0, 0.0, 16.727501]], "positions": [[-0.0, 2.212757, 7.0], [-0.0, 0.0, 8.309944], [1.916304, 1.106379, 9.727501]]}}, "second": {"name": "HfSe2", "formula": "HfSe2", "structure_type": "octahedra, like CdI₂", "edges_against_the_facing_vacuum_eV": {"r2SCAN": {"valence": -5.887, "conduction": -4.928}, "HSE06": {"valence": -6.115, "conduction": -4.794}, "HSE06_with_spin_orbit_shift": {"valence": -5.924, "conduction": -4.792}}, "edges_in_this_cell's_zone": ["Γ", "M"], "gap_eV": 1.132, "least_direct_gap_eV": 2.052, "vacuum_rise_from_far_to_facing_side_eV": -0.0, "before_relaxing": {"symbols": ["Se", "Hf", "Se"], "cell": [[3.861, 0.0, 0.0], [-1.9305, 3.343724, 0.0], [0.0, 0.0, 17.046895]], "positions": [[-0.0, 2.229149, 7.0], [0.0, 0.0, 8.523448], [1.9305, 1.114575, 10.046895]]}, "relaxed": {"symbols": ["Se", "Hf", "Se"], "cell": [[3.752469, 0.0, 0.0], [-1.876235, 3.249734, 0.0], [0.0, 0.0, 17.114778]], "positions": [[-0.0, 2.166489, 7.0], [-0.0, 0.0, 8.557389], [1.876235, 1.083245, 10.114778]]}}, "alignment": "type II, with electrons in HfSe₂ and holes in PtTeSe, 0.91 eV apart", "barriers_from_first_into_second_eV": {"electron": -0.222, "hole": 0.222}, "stack": {"principal_strains": [[-0.0104, -0.0104], [0.0107, 0.0107]], "spacing_A": 3.382, "rigid_binding_meV_per_A2": 14.33, "rise_of_second_sheet_by_the_dipole_eV": -0.025, "before_relaxing": {"symbols": ["Se", "Pt", "Te", "Se", "Pt", "Te", "Se", "Pt", "Te", "Se", "Pt", "Te", "Se", "Pt", "Te", "Se", "Pt", "Te", "Se", "Pt", "Te", "Se", "Hf", "Se", "Se", "Hf", "Se", "Se", "Hf", "Se", "Se", "Hf", "Se", "Se", "Hf", "Se", "Se", "Hf", "Se", "Se", "Hf", "Se"], "cell": [[10.034674, 0.0, 0.0], [5.017336, 8.690283, 0.0], [0.0, 0.0, 23.118279]], "positions": [[10.034673, 5.793522, 9.727501], [8.601148, 7.448814, 8.417557], [7.884386, 5.379699, 7.0], [3.583811, 4.552053, 9.727501], [12.184961, 6.207345, 8.417557], [11.468199, 4.13823, 7.0], [7.167624, 3.310584, 9.727501], [5.734099, 4.965876, 8.417557], [5.017337, 2.896761, 7.0], [10.751436, 2.069115, 9.727501], [9.317911, 3.724407, 8.417557], [8.601149, 1.655292, 7.0], [4.300574, 0.827646, 9.727501], [2.867049, 2.482938, 8.417557], [2.150287, 0.413823, 7.0], [12.901723, 8.27646, 9.727501], [6.450862, 1.241469, 8.417557], [10.751436, 7.862637, 7.0], [6.450861, 7.034991, 9.727501], [0.0, 0.0, 8.417557], [4.300574, 6.621168, 7.0], [12.49496, 5.549699, 16.118279], [11.778198, 7.618814, 14.56089], [10.344673, 5.963521, 13.003501], [8.911148, 4.30823, 16.118279], [8.194386, 6.377345, 14.56089], [6.760861, 4.722052, 13.003501], [1.743524, 1.825292, 16.118279], [11.061436, 3.894407, 14.56089], [9.627911, 2.239114, 13.003501], [5.327336, 3.066761, 16.118279], [4.610574, 5.135876, 14.56089], [3.177049, 3.480583, 13.003501], [8.194386, 0.583823, 16.118279], [7.477624, 2.652938, 14.56089], [6.044099, 0.997645, 13.003501], [9.62791, 8.032637, 16.118279], [3.893812, 1.411469, 14.56089], [7.477623, 8.446459, 13.003501], [6.044098, 6.791168, 16.118279], [0.31, 0.17, 14.56089], [13.928485, 7.20499, 13.003501]]}, "relaxed": {"symbols": ["Se", "Pt", "Te", "Se", "Pt", "Te", "Se", "Pt", "Te", "Se", "Pt", "Te", "Se", "Pt", "Te", "Se", "Pt", "Te", "Se", "Pt", "Te", "Se", "Hf", "Se", "Se", "Hf", "Se", "Se", "Hf", "Se", "Se", "Hf", "Se", "Se", "Hf", "Se", "Se", "Hf", "Se", "Se", "Hf", "Se"], "cell": [[10.034674, 0.0, 0.0], [5.017336, 8.690283, 0.0], [0.0, 0.0, 23.237566]], "positions": [[10.030709, 5.791672, 9.761413], [8.598053, 7.450012, 8.446467], [7.884986, 5.379169, 7.003672], [3.586763, 4.557281, 9.771917], [12.18606, 6.209475, 8.445336], [11.469011, 4.138556, 7.003728], [7.167536, 3.304447, 9.775978], [5.734735, 4.966279, 8.446675], [5.018321, 2.89741, 7.0], [10.759768, 2.068267, 9.772363], [9.317994, 3.721477, 8.444742], [8.600166, 1.652798, 7.002403], [4.300081, 0.829033, 9.77816], [2.868335, 2.482663, 8.445587], [2.149052, 0.415382, 7.003894], [12.897501, 8.282418, 9.77668], [6.450491, 1.241481, 8.445407], [10.749536, 7.863333, 7.002457], [6.448178, 7.031459, 9.779729], [1e-05, -0.00093, 8.448268], [4.302015, 6.620768, 7.004313], [12.497052, 5.549537, 16.23609], [11.778373, 7.620709, 14.694577], [10.347996, 5.965124, 13.170734], [8.910072, 4.307362, 16.236067], [8.192546, 6.376995, 14.693815], [6.759747, 4.726652, 13.15254], [1.742579, 1.82365, 16.237011], [11.062383, 3.893342, 14.695171], [9.622771, 2.240453, 13.157058], [5.327971, 3.066868, 16.235249], [4.61124, 5.136785, 14.694025], [3.174053, 3.474664, 13.157985], [8.194282, 0.583306, 16.23681], [7.477213, 2.652121, 14.695108], [6.047167, 0.997703, 13.149202], [9.627168, 8.034144, 16.236215], [3.893956, 1.411116, 14.694996], [7.478037, 8.448136, 13.149642], [6.043953, 6.793061, 16.237566], [0.310203, 0.169653, 14.691337], [13.932134, 7.201821, 13.151201]]}}, "notes_on_the_results": {"warnings": ["One barrier is too near zero for this method to settle the type of alignment."]}, "run_times": ["r²SCAN+rVV10 relaxation of a free sheet in VASP, on 8×8 k-points (3 atoms): 278 s on 16 vCPUs (AMD EPYC).", "r²SCAN and HSE06 bands of a free sheet in VASP, on 12×12 k-points, 2 runs (3 atoms): 87 to 106 s each on 16 vCPUs (Intel Xeon).", "r²SCAN bands of a free sheet with spin–orbit coupling in VASP, on 24×24 k-points, 2 runs (3 atoms): 241 to 518 s each on 16 vCPUs (AMD EPYC).", "r²SCAN+rVV10 relaxation of a free sheet in VASP, on 9×9 k-points (3 atoms): 416 s on 16 vCPUs (AMD EPYC).", "r²SCAN+rVV10 search for the stack's spacing in VASP, on 2×2 k-points (42 atoms): 876 s on 16 vCPUs (AMD EPYC).", "r²SCAN+rVV10 relaxation of the stack in VASP, on 2×2 k-points (42 atoms): 1,379 s on 16 vCPUs (AMD EPYC).", "r²SCAN+rVV10 energy and dipole of the stack in VASP, on 2×2 k-points (42 atoms): 733 s on 16 vCPUs (AMD EPYC).", "r²SCAN+rVV10 energy and dipole of the stack's lower sheet in VASP, on 2×2 k-points (21 atoms): 208 s on 16 vCPUs (AMD EPYC).", "r²SCAN+rVV10 energy and dipole of the stack's upper sheet in VASP, on 2×2 k-points (21 atoms): 387 s on 16 vCPUs (AMD EPYC)."]}